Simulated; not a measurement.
{"step": "SiH(CH3)2* → SiHCH3* + CH3*", "face": "Ir(111)", "about": "Part of a network of reactions for the thermal atomic layer deposition of Ir on itself. In rev-vdW-DF2's tests of this slab with Cl, CO and an adatom, a finer k-mesh than the energies' moved an energy of adsorption by up to 0.02 eV (1.0%), a wider cell (where the site was the same) by 0.05 eV (2.3%), and more held layers by 0.06 eV (2.9%), where the percentages are of those energies' mean size.", "method": "Plane-wave PAW DFT in our DFT code. rev-vdW-DF2 made the structures and vibrations, from starts that learned potentials proposed, and r²SCAN+rVV10, optB88-vdW and RPBE are single points on those structures. optB88-vdW is close kin to rev-vdW-DF2, so their agreement shows little, and RPBE has no dispersion, so it binds large fragments too weakly. A star marks what is adsorbed. Each fragment is alone in its cell on a clean face, where a film that grows is crowded and rough. Energies are electronic, with no zero-point energy unless they say so. The slab is Ir96, with its lowest 64 atoms held, in a cell of 1.03 nm² by 27.5 Å, with a dipole correction. Its k-mesh is 2×2 shifted for structures and 3×3 shifted for energies, which are extrapolated from a Gaussian smearing of 0.2 eV. Each energy had a search for lower electronic states. rev-vdW-DF2's also tested for a magnet, and the other methods have spin only where it found one. Wavenumbers are with the slab held still, so by the reduced mass the stretch of a bond to one of its atoms is too low, by up to about half where that atom is much the lighter. Reactants and products are each at their lowest found, and apart, from runs that aren't among those timed here. Atoms count as bonded within 1.22 times the sum of their covalent radii plus 0.1 Å, and hollows of different stacking aren't told apart.", "search": "The learned potential PET-MAD began 36 scans and 80 guesses with the bonds half made, and refined the lowest. Another learned potential climbed from 32 copies of the lowest tops. DFT tried 2 of the lowest paths, and a lower one may exist. Moves between sites and conformers are taken to be faster than the step. One calculator jumped between all these structures, which is the likely cause of any warning on its trajectory's energy.", "known_errors": ["Against 15 barriers of small molecules on Ru, Rh, Ir and NiAl, derived from measurements (three are those of functionals that match molecular beams, one of them RPBE), the mean absolute error was 0.41 eV (46% of the mean size) in rev-vdW-DF2, 0.50 (55%) in r²SCAN+rVV10, 0.35 (39%) in optB88-vdW and 0.16 (18%) in RPBE. On average rev-vdW-DF2 put the 7 from the gas 0.56 eV (77%) too low, the 5 splittings on the surface 0.29 eV (31%) too low and the 3 recombinations 0.28 eV (22%) too high. In rev-vdW-DF2, 29 differences between them of over 0.2 eV (0.87 on average) were 58% off, and 86% had the right sign. So rev-vdW-DF2 missed our pass mark (0.2 eV and 25%, with differences under 50% off and 85% right in sign). RPBE met it. Trends between faces are barely tested. No measured case had a halogen, a precursor or a large ligand, or was on Mo or a silicide.", "A random 162 steps were searched again on PET-MAD alone, about three times as hard and from another seed. In rev-vdW-DF2 its top was over 0.1 eV lower (about 14% of a typical barrier) in 24, and that much higher in 11. Only 10 of the lower ones were converged saddles that lead to the products, and those were at most 0.5 eV lower.", "As a test of the program alone, VASP made r²SCAN+rVV10 single points on the same structures for 1099 steps of smaller fragments without spin. Its barriers differed from our DFT code's by a mean 0.004 eV (0.6% of their mean size), and by at most 0.03."], "outcome": "On the lowest proposed path DFT couldn't converge this step's saddle, so the barrier is only an estimate, which may be too high or too low. The top is no stationary point: DFT relaxed it with its reacting coordinates held where PET-MAD's path was highest, and with springs on any other bond within the adsorbate that was about to part. Its distances from the slab were held too, as a first relaxation slid away from that point or was otherwise unsound. ", "in_rev-vdW-DF2": {"apart": {"SiH(CH3)2*": "Si to 1 Ir", "CH3*": "C to 1 Ir"}, "at_the_top": {"bonds_to_the_slab_Å": {"Si5–Ir(s)": [2.35]}, "own_bonds_Å": {"C1–Si5": 1.88, "Si5–H6": 1.51, "Si5–C7": 1.93}, "bader_charge_e": 0.54, "bader_charges_e": {"C1": -0.71, "Si5": 2.49, "C7": -0.66}, "work_function_eV": {"clean": 5.75, "with_it": 5.33}, "d_band_centre_of_the_bonded_atoms_when_clean_eV": -2.13, "largest_move_of_a_slab_atom_Å": 0.11, "structure_Å": "C1 0.00 0.00 3.22; H2 0.97 -0.36 2.84; H3 -0.05 1.08 3.04; H4 -0.02 -0.18 4.30; Si5 -1.44 -0.91 2.41; H6 -1.28 -2.37 2.77; C7 -3.12 -0.27 3.13; H8 -3.16 -0.42 4.22; H9 -3.97 -0.81 2.68; H10 -3.23 0.80 2.91; Ir(s) -1.77 -0.58 0.11"}}, "notes": ["SiHCH3* has no energy, as it relaxed to SiCH3* + H*.", "Past the top further bonds part, to give SiCH3* + CH3* + H*, so the path doesn't end at the equation's products, and any backward rate follows only from detailed balance."], "run_times": ["a search for a fragment's poses with the learned potential PET-MAD (106 atoms): 649 s on 16 vCPUs (AMD EPYC).", "a search for a step's saddles with the learned potential PET-MAD (106 atoms): 3,977 s on 16 vCPUs (AMD EPYC).", "rev-vdW-DF2 search for a saddle and its ends in our DFT code, with the learned potential PET-MAD choosing the steps (106 atoms): 18,734 s on 16 vCPUs (Intel Xeon).", "rev-vdW-DF2 relaxation of a slab in our DFT code (96 atoms): 58 s on 16 vCPUs (AMD EPYC).", "rev-vdW-DF2 single point on a slab in our DFT code, with a search for lower electronic states, 3 runs (96 to 106 atoms): 30 to 1,568 s each on 16 vCPUs (AMD EPYC, Intel Xeon).", "r²SCAN+rVV10 single point on a slab in our DFT code, with a search for lower electronic states, 2 runs (96 to 106 atoms): 206 to 811 s each on 16 vCPUs (AMD EPYC, Intel Xeon).", "optB88-vdW single point on a slab in our DFT code, with a search for lower electronic states, 2 runs (96 to 106 atoms): 52 to 143 s each on 16 vCPUs (AMD EPYC, Intel Xeon).", "RPBE single point on a slab in our DFT code, with a search for lower electronic states, 2 runs (96 to 106 atoms): 39 to 88 s each on 16 vCPUs (AMD EPYC, Intel Xeon).", "searches for saddles and their ends with a learned potential, and not DFT (106 atoms): 19 s on one shared H100.", "rev-vdW-DF2 relaxation of a held top in our DFT code, with the learned potential PET-MAD choosing the steps (106 atoms): 110 s on 16 vCPUs (AMD EPYC).", "rev-vdW-DF2 force constants of an adsorbate by finite differences in our DFT code, 2 runs (106 atoms): 646 to 850 s each on 16 vCPUs (AMD EPYC)."]}